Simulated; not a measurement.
{"property": "core-level binding energies and their shifts (XPS)", "surface": "amorphous Al₂O₃ with 7.2 OH per nm²", "species": "GeCl4 (germanium tetrachloride), adsorbed whole. Its Ge is bonded to 1 O of the surface. Within the slab 1 O–H bond opened and 1 O–H bond formed.", "structure_from": "r²SCAN+rVV10 in our DFT code relaxed it, after a search with a learned potential. It's the lowest structure found in which the adsorbate stays whole, and its reactions, which may lead lower, weren't searched for. In that functional it lies at -0.92 eV from the clean slab and the free adsorbate.", "series": ["Core levels after adsorption of the compounds MCl4 on amorphous Al₂O₃ with 7.2 OH per nm², changing the central atom M", "Core levels after adsorption of GeCl4 on hydroxylated amorphous oxides, changing the oxide"], "slab": "The slab was cut from a glass that the learned potential PET-MAD-S 1.6 quenched from the melt, and that r²SCAN+rVV10 relaxed to zero stress. Its lower part is held, and carries three split water molecules. That potential placed the water, and annealed the slab, and r²SCAN+rVV10 then chose among several forms. Here its cell has 36 Al, 61 O, 14 H, Ge and 4 Cl in all, on 1.11 nm², which makes 0.90 of the added species per nm². This is one patch of 1.1 nm² of one glass, whose sites differ from each other and from other patches'. The clean face is metastable, as a rearranged form of a slab of 111 atoms lies about 1.0 eV lower in r²SCAN+rVV10.", "definition": "A binding energy is the energy that takes one electron out of that atom's core shell, with the other electrons relaxed and the nuclei held, as in the main line of an X-ray photoelectron spectrum (XPS). It counts from the clean face's vacuum level, with the substrate's own lines held where they are on the clean face, as spectra are aligned in practice. A measured spectrum counts from the sample's Fermi level, and so lies several eV lower, so it's the distances between the lines here, the substrate's included, that compare with one. A shift is this line less the other, so that a positive one is a higher binding energy. Its initial-state part is the change in the depth of the shell's Kohn–Sham level without a hole, and its final-state part is the rest, which is negative where the hole is better screened. Satellites, multiplets and vibrations are left out.", "method": "Plane-wave PAW DFT in VASP 6.6.1, in r²SCAN, HSE06 and PBEsol, all on that one structure, with a cutoff of 450 eV, real-space projectors, Gaussian smearing of 0.05 eV, the Γ point, and the Coulomb kernel cut off across the vacuum. The PAW files are Al_GW, O, H, Ge_d and Cl_GW. Each energy is the difference of two self-consistent total energies, with and without the hole (ΔSCF). The hole is spherical and has no spin, and the rest of the core is frozen. The runs have no spin. The electron leaves the slab. Our own classical correction turns the thin slab, with a hole in every cell, into a thick solid with one hole. It treats the hole as a charge in a layered dielectric (after Komsa and Pasquarello, Phys. Rev. Lett. 110, 095505, 2013), whose permittivity is the slab's own answer to a field in r²SCAN. With a hole the bands' fillings are held, with few or no empty bands, so VASP's warnings of too few bands and of their order are expected. The energy is minimised until a step gains under 3 meV, or for at most 16 steps (twice, if those still gain over 30), in PBEsol from the ground state's orbitals, and then in each other functional from the last one's. That aims at the state which grows out of the ground state, though where the hole pulls an empty level down, electrons can drift into it. Ge's 3d shell is in the valence, so a hole in its 3p shell stands in for one in 3d. Charges are Bader's, from critic2, and count the hole's own. They're only a rough guide to a shift, since a hole makes its atom's basin swell, and the border between two atoms of one element moves easily. So a species' gain of Bader electrons overstates what the hole draws from the slab, most of all where its atom is bonded to the surface. A bond here is a distance within about 0.4 Å of the sum of two covalent radii.", "scale": "The calculation gives only differences, so each functional is made to match one measured line of each element, which no shift depends on: Ge 3d5/2 at 36.85 eV in GeH4 gas (our estimate from the unresolved doublet's 36.9 eV in Perry and Jolly, 1973, on a later calibration); Cl 2p3/2 at 207.39 eV in HCl gas (as given by Beach, 1985); O 1s at 539.9 eV in H2O gas (as given by Ozaki et al., 2016); Al 2p3/2 at 72.7 eV from the Fermi level in aluminium (as given by Preobrajenski et al., 2021), with HSE06 made to match r²SCAN on AlCl3 gas instead. ", "known_errors": "Our lab check was on OH, water and small molecules on oxides, half of them on TiO₂. r²SCAN missed 14 measured shifts between two lines of one element in one sample by 0.30 eV on average, or 11% of their mean size (HSE06 by 0.31 eV and PBEsol by 0.29 eV), and by 1.1 at most, and had the right sign in 14 of the 14 of 0.2 eV or more. It missed 4 distances between lines of unlike elements by 0.34 eV on average, or 0.16% (HSE06 by 0.26 eV and PBEsol by 0.53 eV), and by 0.5 at most. That met our own marks. It had no case like this one, with such a species on this sort of substrate, so these values' errors may be larger. The scale of Al is set in a metallic crystal, and carries over to other materials less well. On such scales r²SCAN's binding energies of gases were off from measurements by -0.1 to +0.1 eV for Sn, -1.2 to -0.3 eV for Ti, -1.1 to -0.3 eV for Cr, +0.3 to +0.4 eV for Fe and +0.2 to +0.9 eV for Co (at most 0.3%), and no other element was tested. A distance between such a line and another element's has that error too, and shifts between like compounds should be surer. On the molecules by which we chose the PAW files, r²SCAN's shifts differed on average from those of all-electron PySCF, whose whole core relaxes, by 0.04 eV for Ge (1%; 5 molecules; 0.10 eV in the final-state part alone), 0.09 eV for Cl (3%; 7 molecules; 0.03 eV in the final-state part alone), 0.03 eV for O (2%; 8 molecules; 0.05 eV in the final-state part alone) and 0.15 eV for Al (6%; 6 molecules; 0.09 eV in the final-state part alone). In tests on a few insulators and semiconductors, a line moved by 0.03 eV on average and 0.16 at most with the holes twice as far apart, at the same coverage (21 holes, in PBEsol); by 0.03 eV on average and 0.10 at most with a thicker slab (9 holes, in PBEsol); by 0.01 eV on average and 0.08 at most with a finer k-mesh (15 holes, in PBEsol); by 0.03 eV on average and 0.13 at most with a cutoff of 600 eV and exact projectors (9 holes, in r²SCAN). Between our thin slabs of one compound, the distance of the substrate's own lines from each other varies by up to about 0.4 eV (0.7 in SrTiO₃). No shift of a surface species from a free molecule was checked against measurements, and such a one also has the error of the face's vacuum level. The lines are for this coverage, and include the field of the species in the other cells. In three PBEsol tests outside metals, a quarter of the coverage moved a line by 0.14 to 0.37 eV, or 14 to 27% of the species' change to the vacuum level. A line also depends on its structure: bonds 0.02 Å shorter moved one molecule's Hf 4f by 0.22 eV.", "substrate": {"about": "Its own lines are of a hole on one atom near the clean slab's middle, which is only 5 Å under its outermost atoms, moved by their initial-state shifts to the mean of that element's atoms there.", "binding_energy_eV": {"Al 2p3/2": {"r²SCAN": 79.2, "HSE06": 79.16, "PBEsol": 78.93}, "O 1s": {"r²SCAN": 536.03, "HSE06": 535.99, "PBEsol": 536.04}}, "standard_deviation_of_those_atoms'_levels_in_r²SCAN_eV": {"Al": 0.38, "O": 0.44}, "electronic_permittivity_in_the_slab's_middle_in_r²SCAN": 2.8, "change_of_the_vacuum_level_from_the_clean_face's_in_r²SCAN_eV": 0.67}, "lines": [{"line": "Ge 3d5/2", "atom": "Ge1", "which_is": "Ge in GeCl4, bonded to 4 Cl, and to O of the surface", "atoms_like_it_with_itself": 1, "bond_lengths_ang": {"Cl": [2.13, 2.21, 2.22, 2.23], "surface O": [2.0]}, "height_over_the_clean_face's_outermost_heavy_atom_ang": 0.5, "binding_energy_eV": {"r²SCAN": 37.52, "HSE06": 37.68, "PBEsol": 37.27}, "shifts": [{"from": "free GeCl4's Ge bonded to 4 Cl", "eV": {"r²SCAN": -1.9, "HSE06": -1.85, "PBEsol": -1.99}, "initial-state_part_in_r²SCAN_eV": -0.91, "final-state_part_in_r²SCAN_eV": -0.99}], "in_r²SCAN": {"bader_charge_without_and_with_the_hole_e": [2.01, 2.01], "species'_gain_of_bader_electrons_with_the_hole": 0.21, "correction_for_the_hole's_images_already_included_eV": 3.07}}, {"line": "Cl 2p3/2", "atom": "Cl2", "which_is": "Cl in GeCl4, bonded to Ge", "atoms_like_it_with_itself": 1, "bond_lengths_ang": {"Ge": [2.23]}, "height_over_the_clean_face's_outermost_heavy_atom_ang": 0.7, "binding_energy_eV": {"r²SCAN": 203.78, "HSE06": 203.77, "PBEsol": 203.73}, "shifts": [{"from": "free GeCl4's Cl bonded to Ge", "eV": {"r²SCAN": -2.74, "HSE06": -2.76, "PBEsol": -2.77}, "initial-state_part_in_r²SCAN_eV": -1.73, "final-state_part_in_r²SCAN_eV": -1.01}], "in_r²SCAN": {"bader_charge_without_and_with_the_hole_e": [-0.56, 0.09], "species'_gain_of_bader_electrons_with_the_hole": 0.09, "correction_for_the_hole's_images_already_included_eV": 3.09}}, {"line": "Cl 2p3/2", "atom": "Cl3", "which_is": "Cl in GeCl4, bonded to Ge", "atoms_like_it_with_itself": 3, "bond_lengths_ang": {"Ge": [2.13]}, "height_over_the_clean_face's_outermost_heavy_atom_ang": 2.5, "binding_energy_eV": {"r²SCAN": 204.54, "HSE06": 204.56, "PBEsol": 204.47}, "shifts": [{"from": "free GeCl4's Cl bonded to Ge", "eV": {"r²SCAN": -1.98, "HSE06": -1.97, "PBEsol": -2.04}, "initial-state_part_in_r²SCAN_eV": -1.18, "final-state_part_in_r²SCAN_eV": -0.8}], "in_r²SCAN": {"bader_charge_without_and_with_the_hole_e": [-0.51, 0.15], "species'_gain_of_bader_electrons_with_the_hole": 0.12, "range_of_the_like_atoms'_initial-state_shifts_from_this_one_eV": [0.0, 0.11], "correction_for_the_hole's_images_already_included_eV": 3.24}}, {"line": "O 1s", "atom": "O4", "which_is": "surface O bonded to H and Al, and to Ge of the species", "atoms_like_it_with_itself": 1, "bond_lengths_ang": {"H": [0.97], "Al": [1.85], "species Ge": [2.0]}, "height_over_the_clean_face's_outermost_heavy_atom_ang": -0.1, "binding_energy_eV": {"r²SCAN": 537.67, "HSE06": 537.65, "PBEsol": 537.59}, "shifts": [{"from": "the substrate's own line", "eV": {"r²SCAN": 1.64, "HSE06": 1.66, "PBEsol": 1.55}, "initial-state_part_in_r²SCAN_eV": 1.34, "final-state_part_in_r²SCAN_eV": 0.3}], "in_r²SCAN": {"bader_charge_without_and_with_the_hole_e": [-1.38, -0.89], "correction_for_the_hole's_images_already_included_eV": 2.98}}, {"line": "O 1s", "atom": "O5", "which_is": "surface O bonded to H and 2 Al", "atoms_like_it_with_itself": 1, "bond_lengths_ang": {"H": [1.03], "Al": [1.78, 1.79]}, "hydrogen_bonds": ["donated to O, 1.54 Å from the H"], "height_over_the_clean_face's_outermost_heavy_atom_ang": -2.5, "binding_energy_eV": {"r²SCAN": 537.64, "HSE06": 537.63, "PBEsol": 537.54}, "shifts": [{"from": "the substrate's own line", "eV": {"r²SCAN": 1.61, "HSE06": 1.63, "PBEsol": 1.5}, "initial-state_part_in_r²SCAN_eV": 1.21, "final-state_part_in_r²SCAN_eV": 0.4}], "in_r²SCAN": {"bader_charge_without_and_with_the_hole_e": [-1.57, -0.91], "correction_for_the_hole's_images_already_included_eV": 2.74}}, {"line": "O 1s", "atom": "O6", "which_is": "surface O bonded to 3 Al", "atoms_like_it_with_itself": 1, "bond_lengths_ang": {"Al": [1.79, 1.8, 1.93]}, "hydrogen_bonds": ["accepted from O, 1.54 Å from the H"], "height_over_the_clean_face's_outermost_heavy_atom_ang": -2.9, "binding_energy_eV": {"r²SCAN": 536.06, "HSE06": 536.02, "PBEsol": 536.11}, "shifts": [{"from": "the substrate's own line", "eV": {"r²SCAN": 0.03, "HSE06": 0.03, "PBEsol": 0.07}, "initial-state_part_in_r²SCAN_eV": -0.01, "final-state_part_in_r²SCAN_eV": 0.04}], "in_r²SCAN": {"bader_charge_without_and_with_the_hole_e": [-1.63, -0.94], "correction_for_the_hole's_images_already_included_eV": 2.73}}], "agreement_of_the_functionals": {"shifts_whose_sign_they_agree_on": 5, "shifts_whose_sign_they_disagree_on": 0, "other_shifts_within_0.1_eV_of_zero_in_one_or_more": 1, "their_mean_span": "0.09 eV, or 5% of the shifts' mean size"}, "clean_face's_top_atoms'_binding_energies_in_r²SCAN_eV": ["O bonded to H and 2 Al, 1.3 Å deep: 537.32", "O bonded to H and 2 Al, 2.4 Å deep: 537.54", "O bonded to H and Al, 0.0 Å deep: 536.31", "O bonded to H and Al, 0.5 Å deep: 537.19", "O bonded to H and 3 Al, 2.9 Å deep: 537.35", "O bonded to 3 Al, 2.8 Å deep: 535.97", "O bonded to 3 Al, 2.8 Å deep: 536.76", "O bonded to 2 Al, 2.5 Å deep: 535.84"], "structure": {"about": "In Å, with z along the outward normal. The atoms with lines are numbered, and the rest of the species and the slab's nearest atoms follow.", "cell_ang": [[10.363, 0.0, 0.0], [-0.074, 10.699, 0.0], [0.0, 0.0, 24.0]], "atoms": ["Ge1 0.00 0.00 0.00", "Cl2 2.23 0.06 0.14", "Cl3 -0.53 -0.56 1.99", "O4 -1.90 0.07 -0.61", "O5 0.83 0.91 -3.08", "O6 -1.54 0.09 -3.49", "Cl 0.09 -1.80 -1.27", "Cl -0.10 2.21 -0.17", "H -2.19 0.96 -0.34", "H -0.13 0.54 -3.08", "Al 0.52 2.61 -3.53", "Al -2.41 1.56 -4.03", "Al 1.78 -0.26 -4.05", "Al -1.33 -1.58 -4.12", "Al -2.87 -0.28 -2.14", "O -2.68 -1.95 -2.89", "O -3.46 1.37 -2.48", "O -1.19 2.72 -3.32", "O 0.57 -1.35 -4.58", "O 2.77 0.80 -5.04", "H 2.16 7.30 -1.97", "O -2.36 -1.49 -5.63", "O -4.40 -1.19 -1.44", "O 0.74 2.86 -5.27", "O -2.04 1.76 -5.89", "O 1.77 3.75 -2.97", "O 3.35 -0.89 -3.35", "O -4.47 0.31 -4.65", "H 1.39 5.01 -0.57", "O 2.17 7.19 -2.94", "H -5.12 -0.88 -0.90", "O 1.32 5.77 -1.15"]}, "run_times": ["the ground state of a slab in VASP, in PBEsol and then r²SCAN and then HSE06, with its answer to a field (116 atoms): 1,056 s on 16 vCPUs (Intel Xeon).", "a core hole of a slab in VASP, in PBEsol and then r²SCAN and then HSE06, 6 runs (116 atoms): 297 to 638 s each on 16 vCPUs (AMD EPYC, Intel Xeon)."]}